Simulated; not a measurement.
{"molecule": "HfCl3(hmds)", "what": "How (bis(trimethylsilyl)amido)trichlorohafnium ionises, takes up an electron and breaks into ions, in the gas", "formula": "C6H18Cl3HfNSi2", "ligands": {"hmds": "bis(trimethylsilyl)amido"}, "about": "Each species is calculated as one molecule in vacuum, in its lowest form found. Molecules are chosen to fill series, and some have never been made.", "series": ["The ions of MCl3(hmds), in the gas", "The ions of HfCl3X, in the gas", "Ions by the loss of Cl from MCl3(hmds), in the gas", "Ions by the loss of Cl from HfCl3X, in the gas", "Ions by the loss of hmds from MCl3(hmds), in the gas", "Ions by the loss of X from HfCl3X, in the gas"], "method": {"program": "PySCF 2.15.1, with density fitting. Our own code converges most of its orbitals, by direct minimisation, moves the atoms, and does some of its sums in a faster order.", "structures": "Relaxed in ωB97X-D3(BJ) and def2-TZVP (def2-SVP on C and H past 12 atoms), with core potentials beyond Kr, and with diffuse s and p functions for an anion. Differences of its forces gave the harmonic vibrations. Hirshfeld's charges and spins rest on spherical, spin-restricted Hartree–Fock atoms in their ground configurations, with fractional fillings.", "search": "A neutral's shapes, conformers and spins were searched with the learned potential OrbMol-v2, and then with DFT. Each ion was relaxed in its likely spins, first in def2-SVP, from the neutral's structure, from forms that the potential proposed and, with up to 8 atoms, from stretched and bent ones. It's the lowest form that any start reached, even if its bonds changed. Other isomers weren't searched for, and may lie lower.", "energies": "Differences of single points on those structures, with all electrons and scalar relativity (X2C), in x2c-TZVPPall with diffuse s, p and d functions (on H, x2c-TZVPall with a diffuse s). Each electronic state is the lowest found in ωB97X-D3(BJ), and the other methods start from it. Open shells are unrestricted, and so is a singlet where that was found to lower it. The main method is ωB97M-V, whose VV10 term is added after convergence, and B2GP-PLYP is a double hybrid. Each species has the spin that is lowest in ωB97M-V, unless all three other functionals put another lower. PBE0, and r²SCAN more so, tend to spread a hole or an extra electron too widely, which makes such ions too stable. An anion counts only if it holds its electron, in ωB97M-V and at its own structure, since the energy of one that doesn't depends on the basis.", "shared_terms": "Every method's value includes the same spin–orbit shift, from two-component X2C with Boettger's screening, in a split-valence basis, with 30% exact and 70% non-collinear Slater exchange, whose spin part is scaled where a transition metal's spin would otherwise change. In tests that scaling itself lowered a state by up to 0.14 eV (2% of an ionisation energy), and which states had it isn't recorded. The shift can also miss much of a degenerate level's lowering, which matters most in small radicals of heavy metals. Adiabatic values and thresholds are for 0 K, with the same unscaled zero-point energies. Vertical ones have none. An affinity is positive where the anion lies below the neutral.", "neutrals_whose_search_was_refined_in_PBE0-D3(BJ)_in_dft": ["HfCl3(hmds)", "HfCl3", "hmds"]}, "checks_against_measurements": ["On 24 measured vertical ionisation energies of transition metals' compounds (d⁰ and d¹⁰ halides and oxides, metallocenes and two carbonyls), ωB97M-V is off by a mean of 0.22 eV (2.3%), which passes the limit of 5% that was set beforehand, as do its trends. It had no case like this one, so this counts as unchecked.", "On 23 measured adiabatic ionisation energies of transition metals' compounds (small oxides, carbonyls, Cp compounds and three monofluorides), ωB97M-V is off by a mean of 0.22 eV (2.9%), which passes the limit of 5% that was set beforehand, as do its trends. It had no case like this one, so this counts as unchecked.", "On 36 measured adiabatic electron affinities of transition metals' compounds (mostly oxides and carbonyls, with only two halides), ωB97M-V is off by a mean of 0.20 eV (9.8%), which passes the limit of 12% that was set beforehand, as do its trends. It had no case like this one, so this counts as unchecked.", "On 14 measured vertical detachment energies (two thirds of them of metal halides' closed-shell anions), ωB97M-V is off by a mean of 0.13 eV (2.7%), but that is too few to judge. It gave no value for 1 more. Its mean signed error is -2.0%, and its largest is 0.22 eV. Its differences between related molecules are 17% off, and 5 of the 5 that are clearly not zero have the right sign. The other methods' mean errors are PBE0-D3(BJ) 11.1% on 14, r²SCAN-D4 15.0% on 14, B2GP-PLYP-D3(BJ) 5.4% on 14, CCSD(T) 1.2% on 14.", "On 16 measured thresholds of dissociative ionisation (of halomethanes, three hydrides and three carbonyls), ωB97M-V is off by a mean of 0.25 eV (2.1%), which passes the limit of 3% that was set beforehand, as do its trends. It had no case like this one, so this counts as unchecked.", "Vertical affinities and the other thresholds have no check of their own."], "check_of_the_search": "120 of these molecules, of up to 25 atoms, were drawn at random and calculated again from other starts, with twice the search. Of 63 main-group ones, 59 kept their ionisation energies and adiabatic affinity within 0.05 eV (about 0.5% of an ionisation energy), and in 1 a value changed by over 0.2 eV or only one search found the ion. Of 57 with a transition metal, 54 kept their ionisation energies and adiabatic affinity within 0.05 eV (about 0.5% of an ionisation energy), and in none a value changed by over 0.2 eV or only one search found the ion.", "check_in_a_second_code": "Psi4 1.11 repeated ωB97M-V's single points for 56 small molecules drawn at random, from its own first guess and with no search for the electronic state. Of 99 adiabatic ionisation energies and affinities, 88 agree within 0.02 eV (about 0.2% of an ionisation energy, or 1% of an affinity), and 9 differ by over 0.1 eV. In 8 of those Psi4's total energies are the higher, as they would be if it stopped in a higher state. The median difference is 0.3 meV. ", "ionisation": {"vertical_ionisation_energy": {"eV": {"ωB97M-V": 9.39, "PBE0-D3(BJ)": 9.01, "r²SCAN-D4": 8.78, "B2GP-PLYP-D3(BJ)": 9.43}, "agreement": "They agree on its sign, and span 0.65 eV (7% of ωB97M-V's).", "of_which_eV": {"spin–orbit": 0.0}}, "adiabatic_ionisation_energy": {"eV": {"ωB97M-V": 8.77, "PBE0-D3(BJ)": 8.54, "r²SCAN-D4": 8.41, "B2GP-PLYP-D3(BJ)": 8.85}, "agreement": "They agree on its sign, and span 0.44 eV (5% of ωB97M-V's).", "of_which_eV": {"zero-point": -0.03, "spin–orbit": 0.01}}, "the_ion's_relaxation_from_the_neutral's_structure_in_ωB97M-V_eV": -0.59, "the_orbital_that_is_emptied_in_ωB97M-V": {"percent_on": {"N 2p": 54, "C 2p": 26, "Cl 3p": 5, "Hf 5d": 5}, "rms_radius_Å": 2.2, "without_that_electron_it_is_a": "doublet"}}, "attachment": {"vertical_electron_affinity": {"eV": {"ωB97M-V": 0.16, "PBE0-D3(BJ)": 0.21, "r²SCAN-D4": 0.27, "B2GP-PLYP-D3(BJ)": 0.0}, "agreement": "They leave its sign open, as one is within 0.05 eV of zero, and span 0.27 eV (169% of ωB97M-V's).", "of_which_eV": {"spin–orbit": 0.06}}, "adiabatic_electron_affinity": {"eV": {"ωB97M-V": 0.91, "PBE0-D3(BJ)": 0.87, "r²SCAN-D4": 0.91, "B2GP-PLYP-D3(BJ)": 0.79}, "agreement": "They agree on its sign, and span 0.12 eV (13% of ωB97M-V's).", "of_which_eV": {"zero-point": 0.07, "spin–orbit": 0.0}}, "anion's_vertical_detachment_energy": {"eV": {"ωB97M-V": 1.9, "PBE0-D3(BJ)": 1.86, "r²SCAN-D4": 1.89, "B2GP-PLYP-D3(BJ)": 1.77}, "agreement": "They agree on its sign, and span 0.13 eV (7% of ωB97M-V's).", "of_which_eV": {"spin–orbit": 0.02}}, "the_ion's_relaxation_from_the_neutral's_structure_in_ωB97M-V_eV": -0.74, "the_extra_electron's_orbital_in_the_relaxed_anion_in_ωB97M-V": {"percent_on": {"Hf 5d": 63, "Hf 6s": 16, "Cl 3p": 8, "beyond the free atoms' filled and partly filled shells": 8}, "rms_radius_Å": 1.8, "without_that_electron_it_is_a": "singlet"}}, "breaking": {"a_threshold_is": "The least energy that an electron has to bring, for two parts at rest in their lowest forms. An ion can appear later than that, since no barrier or rate of breaking is calculated, and attachment happens only at the molecule's resonances, which aren't calculated either. A negative threshold means that the step gives out energy. To break a bond into neutrals or an ion pair, an electron usually has to excite the molecule first, which can take several eV more than the energy given. Only the breaks that are listed were calculated, and another, such as one within a ligand or the loss of H2 or HX, may need less.", "breaks": [{"parts": [{"species": "HfCl2(hmds)", "name": "(bis(trimethylsilyl)amido)dichlorohafnium", "spins": {"HfCl2(hmds)": "doublet", "HfCl2(hmds)⁺": "singlet", "HfCl2(hmds)⁻": "singlet"}, "in_ωB97M-V_eV": {"adiabatic ionisation energy, to HfCl2(hmds)⁺ (rearranged)": 5.43, "adiabatic electron affinity": 1.04}, "notes": ["HfCl2(hmds)⁺ has 2 new Hf–C contacts at a bonding distance (2.44 Å).", "In the search's def2-SVP, the lowest form with the neutral's bonds is a triplet 3.4 eV higher, which may not be a minimum."]}, {"species": "Cl", "name": "chlorine atom", "spins": {"Cl": "doublet", "Cl⁺": "triplet", "Cl⁻": "singlet"}, "in_ωB97M-V_eV": {"adiabatic ionisation energy": 12.99, "adiabatic electron affinity": 3.59}}], "thresholds": [{"bond dissociation energy at 0 K": "HfCl3(hmds) → HfCl2(hmds) + Cl", "eV": {"ωB97M-V": 5.26, "PBE0-D3(BJ)": 5.19, "r²SCAN-D4": 5.23, "B2GP-PLYP-D3(BJ)": 5.31}, "agreement": "They agree on its sign, and span 0.12 eV (2% of ωB97M-V's).", "of_which_eV": {"zero-point": -0.06, "spin–orbit": -0.04}}, {"dissociative ionisation": "e⁻ + HfCl3(hmds) → HfCl2(hmds)⁺ (rearranged) + Cl + 2 e⁻", "eV": {"ωB97M-V": 10.69, "PBE0-D3(BJ)": 10.57, "r²SCAN-D4": 10.64, "B2GP-PLYP-D3(BJ)": 10.68}, "agreement": "They agree on its sign, and span 0.12 eV (1% of ωB97M-V's).", "of_which_eV": {"zero-point": -0.06, "spin–orbit": -0.06}, "dissociation_energy_of_HfCl3(hmds)⁺_into_these_in_ωB97M-V_eV": 1.92}, {"dissociative ionisation": "e⁻ + HfCl3(hmds) → HfCl2(hmds) + Cl⁺ + 2 e⁻", "eV": {"ωB97M-V": 18.25, "PBE0-D3(BJ)": 18.17, "r²SCAN-D4": 18.25, "B2GP-PLYP-D3(BJ)": 18.2}, "agreement": "They agree on its sign, and span 0.08 eV (0% of ωB97M-V's).", "of_which_eV": {"zero-point": -0.06, "spin–orbit": -0.01}, "dissociation_energy_of_HfCl3(hmds)⁺_into_these_in_ωB97M-V_eV": 9.47}, {"dissociative attachment": "e⁻ + HfCl3(hmds) → HfCl2(hmds)⁻ + Cl", "eV": {"ωB97M-V": 4.22, "PBE0-D3(BJ)": 4.3, "r²SCAN-D4": 4.37, "B2GP-PLYP-D3(BJ)": 4.28}, "agreement": "They agree on its sign, and span 0.15 eV (4% of ωB97M-V's).", "of_which_eV": {"zero-point": -0.09, "spin–orbit": -0.04}, "dissociation_energy_of_HfCl3(hmds)⁻_into_these_in_ωB97M-V_eV": 5.13}, {"dissociative attachment": "e⁻ + HfCl3(hmds) → HfCl2(hmds) + Cl⁻", "eV": {"ωB97M-V": 1.68, "PBE0-D3(BJ)": 1.67, "r²SCAN-D4": 1.66, "B2GP-PLYP-D3(BJ)": 1.8}, "agreement": "They agree on its sign, and span 0.14 eV (8% of ωB97M-V's).", "of_which_eV": {"zero-point": -0.06, "spin–orbit": 0.0}, "dissociation_energy_of_HfCl3(hmds)⁻_into_these_in_ωB97M-V_eV": 2.59}, {"ion pair": "e⁻ + HfCl3(hmds) → HfCl2(hmds)⁺ (rearranged) + Cl⁻ + e⁻", "eV": {"ωB97M-V": 7.11, "PBE0-D3(BJ)": 7.05, "r²SCAN-D4": 7.07, "B2GP-PLYP-D3(BJ)": 7.17}, "agreement": "They agree on its sign, and span 0.12 eV (2% of ωB97M-V's).", "of_which_eV": {"zero-point": -0.06, "spin–orbit": -0.02}}]}, {"parts": [{"species": "HfCl3", "name": "hafnium trichloride", "spins": {"HfCl3": "doublet", "HfCl3⁺": "singlet", "HfCl3⁻": "singlet"}, "in_ωB97M-V_eV": {"adiabatic ionisation energy": 7.78, "adiabatic electron affinity": 1.34}}, {"species": "hmds", "name": "bis(trimethylsilyl)aminyl radical", "spins": {"hmds": "doublet", "hmds⁺": "singlet", "hmds⁻": "singlet"}, "in_ωB97M-V_eV": {"adiabatic ionisation energy, to hmds⁺ (rearranged)": 5.56, "adiabatic electron affinity": 2.6}, "notes": ["hmds⁺ has 1 stretched or broken Si–C bond (2.71 Å) and 1 new C–N contact at a bonding distance (1.49 Å).", "In the search's def2-SVP, the lowest form with the neutral's bonds is a triplet 2.6 eV higher, which may not be a minimum."]}], "thresholds": [{"bond dissociation energy at 0 K": "HfCl3(hmds) → HfCl3 + hmds", "eV": {"ωB97M-V": 5.06, "PBE0-D3(BJ)": 4.94, "r²SCAN-D4": 4.79, "B2GP-PLYP-D3(BJ)": 5.3}, "agreement": "They agree on its sign, and span 0.51 eV (10% of ωB97M-V's).", "of_which_eV": {"zero-point": -0.11, "spin–orbit": 0.06}}, {"dissociative ionisation": "e⁻ + HfCl3(hmds) → HfCl3⁺ + hmds + 2 e⁻", "eV": {"ωB97M-V": 12.84, "PBE0-D3(BJ)": 12.69, "r²SCAN-D4": 12.56, "B2GP-PLYP-D3(BJ)": 13.06}, "agreement": "They agree on its sign, and span 0.50 eV (4% of ωB97M-V's).", "of_which_eV": {"zero-point": -0.1, "spin–orbit": 0.04}, "dissociation_energy_of_HfCl3(hmds)⁺_into_these_in_ωB97M-V_eV": 4.07}, {"dissociative ionisation": "e⁻ + HfCl3(hmds) → HfCl3 + hmds⁺ (rearranged) + 2 e⁻", "eV": {"ωB97M-V": 10.62, "PBE0-D3(BJ)": 10.56, "r²SCAN-D4": 10.56, "B2GP-PLYP-D3(BJ)": 10.83}, "agreement": "They agree on its sign, and span 0.27 eV (3% of ωB97M-V's).", "of_which_eV": {"zero-point": 0.03, "spin–orbit": 0.06}, "dissociation_energy_of_HfCl3(hmds)⁺_into_these_in_ωB97M-V_eV": 1.85}, {"dissociative attachment": "e⁻ + HfCl3(hmds) → HfCl3⁻ + hmds", "eV": {"ωB97M-V": 3.72, "PBE0-D3(BJ)": 3.74, "r²SCAN-D4": 3.68, "B2GP-PLYP-D3(BJ)": 3.97}, "agreement": "They agree on its sign, and span 0.29 eV (8% of ωB97M-V's).", "of_which_eV": {"zero-point": -0.13, "spin–orbit": 0.05}, "dissociation_energy_of_HfCl3(hmds)⁻_into_these_in_ωB97M-V_eV": 4.63}, {"dissociative attachment": "e⁻ + HfCl3(hmds) → HfCl3 + hmds⁻", "eV": {"ωB97M-V": 2.46, "PBE0-D3(BJ)": 2.5, "r²SCAN-D4": 2.34, "B2GP-PLYP-D3(BJ)": 2.68}, "agreement": "They agree on its sign, and span 0.34 eV (14% of ωB97M-V's).", "of_which_eV": {"zero-point": -0.16, "spin–orbit": 0.06}, "dissociation_energy_of_HfCl3(hmds)⁻_into_these_in_ωB97M-V_eV": 3.37}, {"ion pair": "e⁻ + HfCl3(hmds) → HfCl3⁻ + hmds⁺ (rearranged) + e⁻", "eV": {"ωB97M-V": 9.29, "PBE0-D3(BJ)": 9.36, "r²SCAN-D4": 9.46, "B2GP-PLYP-D3(BJ)": 9.5}, "agreement": "They agree on its sign, and span 0.21 eV (2% of ωB97M-V's).", "of_which_eV": {"zero-point": 0.02, "spin–orbit": 0.05}}]}], "notes": ["In ωB97M-V the lowest dissociative ionisation here is e⁻ + HfCl3(hmds) → HfCl3 + hmds⁺ (rearranged) + 2 e⁻, at 10.62 eV. Another is lower in B2GP-PLYP-D3(BJ).", "Of the thresholds given, the lowest whose ion keeps its own bonds is e⁻ + HfCl3(hmds) → HfCl3⁺ + hmds + 2 e⁻, at 12.84 eV.", "In ωB97M-V the lowest dissociative attachment here is e⁻ + HfCl3(hmds) → HfCl2(hmds) + Cl⁻, at 1.68 eV. It's the lowest in the other methods too."]}, "structures": [{"species": "HfCl3(hmds)", "spin": "singlet", "in_ωB97X-D3(BJ)": {"parts": [{"part": "Hf", "count": 1, "Hirshfeld_charge_e": 0.66}, {"part": "Cl", "count": 2, "distances_Å": {"Hf–Cl": 2.355}, "Hirshfeld_charge_e": -0.21}, {"part": "Cl", "count": 1, "distances_Å": {"Hf–Cl": 2.333}, "Hirshfeld_charge_e": -0.17}, {"part": "hmds", "count": 1, "distances_Å": {"Hf–N": 1.991}, "Hirshfeld_charge_e": -0.08}], "angles_degrees": {"Cl–Hf–Cl": [103, 104, 118], "Cl–Hf–N": [106, 110, 114]}, "zero_point_energy_eV": 6.393, "atoms_Å": "Hf 0.000 0.000 0.000; Cl -1.758 1.517 0.392; Cl 1.717 0.769 1.380; Cl 0.999 -0.009 -2.135; C -2.943 -3.455 0.330; Si -1.519 -2.600 -0.520; C -0.622 -3.747 -1.686; C -2.303 -1.216 -1.536; N -0.394 -1.860 0.590; Si 0.512 -2.770 1.791; C 2.279 -2.925 1.208; C 0.393 -1.915 3.446; C -0.183 -4.494 2.018; H -3.330 -2.841 1.159; H -2.672 -4.443 0.726; H -3.763 -3.598 -0.394; H -1.324 -4.215 -2.395; H -0.098 -4.553 -1.150; H 0.126 -3.185 -2.267; H -1.652 -0.469 -2.020; H -2.785 -1.733 -2.383; H -3.087 -0.687 -0.977; H 2.761 -1.944 1.088; H 2.877 -3.509 1.927; H 2.317 -3.444 0.236; H 0.916 -2.510 4.212; H 0.835 -0.910 3.439; H -0.662 -1.826 3.753; H -0.244 -5.073 1.085; H 0.492 -5.039 2.699; H -1.179 -4.477 2.485"}}, {"species": "HfCl3(hmds)⁺", "spin": "doublet", "⟨S²⟩_in_ωB97M-V": 0.76, "starts_relaxed": {"by the learned potential": 28, "by DFT": 2}, "in_ωB97X-D3(BJ)": {"parts": [{"part": "Hf", "count": 1, "Hirshfeld_charge_e": 0.73, "Hirshfeld_spin": 0.04}, {"part": "Cl", "count": 3, "distances_Å": {"Hf–Cl": 2.299}, "Hirshfeld_charge_e": -0.11, "Hirshfeld_spin": 0.01}, {"part": "hmds", "count": 1, "distances_Å": {"Hf–N": 2.151}, "Hirshfeld_charge_e": 0.59, "Hirshfeld_spin": 0.94}], "angles_degrees": {"Cl–Hf–Cl": [107, 108, 118], "Cl–Hf–N": [106, 109, 110]}, "zero_point_energy_eV": 6.361, "atoms_Å": "Hf 0.000 0.000 0.000; Cl -1.769 1.427 0.345; Cl 1.705 0.685 1.379; Cl 0.850 -0.147 -2.136; C -3.137 -3.606 0.315; Si -1.823 -2.707 -0.635; C -0.739 -3.770 -1.716; C -2.593 -1.316 -1.601; N -0.614 -1.995 0.518; Si 0.271 -2.948 1.782; C 1.991 -2.999 1.058; C 0.093 -1.966 3.349; C -0.407 -4.656 2.007; H -3.471 -3.031 1.193; H -2.832 -4.608 0.639; H -4.008 -3.715 -0.353; H -1.389 -4.226 -2.481; H -0.246 -4.580 -1.162; H 0.024 -3.172 -2.235; H -1.899 -0.636 -2.117; H -3.176 -1.799 -2.405; H -3.299 -0.725 -1.000; H 2.460 -2.011 0.951; H 2.617 -3.587 1.750; H 2.000 -3.509 0.083; H 0.608 -2.524 4.149; H 0.538 -0.963 3.305; H -0.965 -1.878 3.640; H -0.456 -5.244 1.080; H 0.281 -5.184 2.689; H -1.397 -4.654 2.485"}}, {"species": "HfCl3(hmds)⁻", "spin": "doublet", "⟨S²⟩_in_ωB97M-V": 0.75, "starts_relaxed": {"by the learned potential": 28, "by DFT": 3}, "in_ωB97X-D3(BJ)": {"parts": [{"part": "Hf", "count": 1, "Hirshfeld_charge_e": 0.44, "Hirshfeld_spin": 0.76}, {"part": "Cl", "count": 3, "distances_Å": {"Hf–Cl": 2.436}, "Hirshfeld_charge_e": -0.32, "Hirshfeld_spin": 0.03}, {"part": "hmds", "count": 1, "distances_Å": {"Hf–N": 2.081}, "Hirshfeld_charge_e": -0.48, "Hirshfeld_spin": 0.13}], "angles_degrees": {"Cl–Hf–Cl": [97, 98, 143], "Cl–Hf–N": [97, 98, 132]}, "zero_point_energy_eV": 6.326, "atoms_Å": "Hf 0.000 0.000 0.000; Cl -1.905 1.113 1.034; Cl 1.758 1.300 1.067; Cl 1.149 -0.353 -2.126; C -3.171 -3.518 -0.045; Si -1.731 -2.626 -0.870; C -0.877 -3.827 -2.037; C -2.487 -1.253 -1.908; N -0.634 -1.966 0.259; Si 0.302 -2.761 1.451; C 2.098 -2.904 0.915; C 0.230 -1.844 3.089; C -0.307 -4.515 1.800; H -3.644 -2.860 0.701; H -2.854 -4.441 0.462; H -3.933 -3.788 -0.797; H -1.576 -4.227 -2.792; H -0.441 -4.679 -1.491; H -0.061 -3.303 -2.559; H -1.726 -0.696 -2.478; H -3.193 -1.692 -2.633; H -3.041 -0.536 -1.281; H 2.550 -1.908 0.782; H 2.696 -3.454 1.662; H 2.169 -3.432 -0.050; H 0.757 -2.412 3.876; H 0.697 -0.849 3.020; H -0.817 -1.702 3.402; H -0.348 -5.131 0.888; H 0.381 -5.007 2.508; H -1.310 -4.506 2.254"}}], "run_times": ["ωB97X-D3(BJ) relaxations of a neutral species, with its vibrations, and its single points in four functionals and with spin–orbit coupling, and its ions at that structure, its Hartree–Fock orbitals and its dipole in small fields, in PySCF, 2 runs (30 to 31 atoms): 4,468 to 5,165 s each on 16 vCPUs (AMD EPYC).", "search over the ions' shapes, conformers and spins, with the learned potential OrbMol-v2, 4 runs (4 to 31 atoms): 16 to 554 s each on 4 vCPUs (AMD EPYC).", "ωB97X-D3(BJ) relaxations of a cation, with its vibrations, and its single points in four functionals and with spin–orbit coupling, in PySCF, 2 runs (30 to 31 atoms): 4,561 to 4,903 s each on 16 vCPUs (Intel Xeon).", "ωB97X-D3(BJ) relaxations of an anion, with its vibrations, and its single points in four functionals and with spin–orbit coupling, in PySCF, 2 runs (30 to 31 atoms): 6,212 to 8,013 s each on 16 vCPUs (AMD EPYC, Intel Xeon).", "search over shapes, conformers and spins, with the learned potential OrbMol-v2 (30 atoms): 93 s on 4 vCPUs (AMD EPYC).", "ωB97X-D3(BJ) relaxations of a neutral species, with its vibrations, and its single points in four functionals and with spin–orbit coupling, and its ions at that structure, its Hartree–Fock orbitals and its dipole in small fields, in PySCF, 2 runs (1 to 4 atoms): 20 to 545 s each on 4 vCPUs (AMD EPYC).", "ωB97X-D3(BJ) relaxations of a cation, with its vibrations, and its single points in four functionals and with spin–orbit coupling, in PySCF, 2 runs (1 to 4 atoms): 14 to 374 s each on 4 vCPUs (AMD EPYC).", "ωB97X-D3(BJ) relaxations of an anion, with its vibrations, and its single points in four functionals and with spin–orbit coupling, in PySCF, 2 runs (1 to 4 atoms): 13 to 726 s each on 4 vCPUs (AMD EPYC).", "ωB97X-D3(BJ) relaxations of a neutral species, with its vibrations, and its single points in four functionals and with spin–orbit coupling, and its ions at that structure, its Hartree–Fock orbitals and its dipole in small fields, in PySCF (27 atoms): 3,032 s on 8 vCPUs (AMD EPYC).", "ωB97X-D3(BJ) relaxations of a cation, with its vibrations, and its single points in four functionals and with spin–orbit coupling, in PySCF (27 atoms): 1,918 s on 8 vCPUs (AMD EPYC).", "ωB97X-D3(BJ) relaxations of an anion, with its vibrations, and its single points in four functionals and with spin–orbit coupling, in PySCF (27 atoms): 2,213 s on 8 vCPUs (AMD EPYC)."]}